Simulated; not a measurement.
{"formula": "Mg2GeO4", "space_group": "Imma", "property": "Bader charges", "method": {"name": "r²SCAN, with Bader's analysis of the density", "program": "our DFT code", "known_error": "In our tests on over 100 crystals, our DFT code's and VASP's mean charges of an element differed by 0.01 e in the median, and by about 0.3 e at most, in perchlorates, where our DFT code's match a calculation with all the electrons."}, "notes": ["Sites are numbered by element in the order of the structure's list, and are given only where an element's atoms differ by 0.05 e or more.", "A Bader charge is not an oxidation state: in a salt it's usually smaller, and in an alloy it also counts how the atoms share the space.", "Our own script averages the atoms' charges, and gives any maximum of the density on a bond between two like atoms of a non-metal or metalloid to those atoms.", "The remaining notes are on the crystal's structure and ground state.", "The gap in r²SCAN is typically 20 to 30% too narrow, by our tests."], "structure": {"cell": {"a": 5.891, "b": 5.871, "c": 8.355}, "sites": [["Mg", "4c", 0.25, 0.25, 0.25], ["Mg", "4e", 0, 0.25, 0.6396], ["Ge", "4a", 0, 0, 0], ["O", "8h", 0, 0.0141, 0.2208], ["O", "8i", 0.2221, 0.25, 0.0007]], "relaxed_in": "r²SCAN", "starting_structure": "a guess, made by putting other elements into another crystal's structure, and relaxing or resizing it with learned potentials"}, "values": {"mean_charges_e": {"Mg": 1.75, "Ge": 2.49, "O": -1.5}, "charges_of_unlike_sites_e": {"O1": -1.53, "O2": -1.46}, "mean_basin_volumes_Å3": {"Mg": 4.8, "Ge": 6.3, "O": 14.1}}, "ground_state": {"method": "r²SCAN", "program": "our DFT code", "energy_above_hull_meV_per_atom": 52, "magnetic_order": "none"}, "notes_on_the_results": {"notes": ["The remaining notes are on the crystal's structure and ground state.", "The crystal lies 52 meV per atom above another structure of this formula, a measured one (COD 9010486) in space group Fd-3m."]}, "run_times": {"this_property": ["Our DFT code, r²SCAN single point with Bader charges (14 atoms, 300 k-points): 20 s on 4 vCPUs (AMD EPYC)."]}}